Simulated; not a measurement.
{"formula": "Ca2Pd3Al", "space_group": "R-3m", "property": "surface energy and work function", "of": {"face": "(0 0 0 1)", "termination": "half a plane of Al, with Ca at 0.47 Å beneath it as cut"}, "method": {"name": "r²SCAN on a slab", "program": "dft", "known_error": "In our r²SCAN tests, work functions were 0.2 eV too low on average and up to 0.7 (37 faces of 16 crystals), and five elements' mean surface energies within 21% of measurement; compounds' are untested."}, "notes": ["The surface stress is rough: in our test on one face of a metal, it went from 0.8 to 1.9 N/m with the mesh and the thickness.", "The cut leaves half of one plane on each side, and a face that ends in a whole plane can have very different values.", "The cut breaks 21.6 Ca–Pd (2.99 Å), 10.8 Ca–Al (3.31 Å), 10.8 Ca–Ca (3.40 Å) and 10.8 Pd–Al (2.61 Å) bonds per nm², for the two new faces together.", "The slab is bare and stoichiometric. A learned potential (PET-OMat) chose its cut and starting positions, from which r²SCAN relaxed it. A reconstruction may have been missed, and no other thickness was tried."], "values": {"surface_energy_J_per_m2": 1.19, "work_function_eV": 2.79, "tensile_surface_stress_averaged_over_directions_N_per_m": 1.9, "outer_atoms_move_out_from_slab_middle_A": {"Al": -0.29}}, "structure": {"cell": {"a": 5.668, "c": 12.194}, "sites": [["Ca", "6c", 0, 0, 0.3718], ["Pd", "9d", 0.5, 0, 0.5], ["Al", "3a", 0, 0, 0]], "relaxed_in": "r²SCAN", "starting_structure": "a calculated one from the Alexandria database", "slab": {"atoms": 48, "thickness_A": 16.3, "surface_cell": {"a": 5.67, "b": 9.82, "gamma": 90.0}}}, "ground_state": {"method": "r²SCAN", "program": "dft", "energy_above_hull_meV_per_atom": 0, "magnetic_order": "none"}, "notes_on_the_results": {"notes": ["Another cut of this face gives 1.22 J/m², as the mean of its two sides."]}, "run_times": {"this_property": ["The learned potential PET-OMat, first guess at the structure, which DFT may not use (6 atoms): 20 s on 4 vCPUs (Intel Xeon).", "The learned potential PET-OMat, screening and relaxations of candidate slabs, 3 runs (at most 112 atoms): from 27 s (1 face) to 3.0 min (12 faces) on 16 vCPUs, summing to 4.0 min.", "r²SCAN relaxation in a fixed cell, 6 runs (cell with vacuum): from 16 s (18 atoms, 49 k-points, 4 steps) to 2.2 min (48 atoms, 28 k-points, 4 steps) on 16 vCPUs, summing to 6.1 min.", "r²SCAN single point, 9 runs: from 10 s (24 atoms, 100 k-points, cell with vacuum) to 2.4 min (36 atoms, 66 k-points, cell with vacuum) on 16 vCPUs, summing to 8.8 min.", "r²SCAN single point, 3 runs (6 atoms): from 73 s (1,815 k-points) to 2.6 min (1,870 k-points) on 4 vCPUs (Intel Xeon), summing to 5.0 min.", "Together these used 5.4 vCPU-hours.", "These runs were for 6 cuts of its faces together."]}}